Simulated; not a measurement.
{"material": "amorphous Ta₆₃Al₂₄La₁₃ oxide", "family": "amorphous high-κ oxides", "design": {"base": "Ta", "second": "La", "second_percent": 13, "third": "Al", "third_percent": 24, "fourth": null, "fourth_percent": 0, "nitrogen": 0}, "nominal_atomic_percent": {"Al": 7.67, "La": 4.15, "O": 68.05, "Ta": 20.13}, "method": "One cell of this glass, which learned potentials quenched from the melt and DFT then relaxed. One cell's values scatter about the glass's. Springs kept the hot anions from pairing. So fast a quench leaves more disorder than a real glass has, and the composition may really crystallise or unmix. VASP then calculated the cells in r²SCAN+rVV10 at one k-point, without spin. A cell counts as relaxed if no force is over 0.15 eV/Å. A learned potential proposes how the ions follow a strain or a field, and directions in which it slides are pinned. That can leave one cell's modulus a fifth too high. The moduli are Voigt's averages, an upper bound. Neighbours are counted within 1.32 times the cation's usual distance to its three nearest anions, and their means are over the cations. The mean bond length averages each kind of bond's median. The formation energy is from the elements' crystals and molecules, whose runs had their own cutoff and k-meshes, with no correction. The electrons' responses are plain r²SCAN's. The spectrum is of independent electrons on a finer mesh, with the empty bands raised by HSE06's shift. Tauc's line is fitted where α is 30,000 to 200,000 per cm, and no gap is given where it ends well below the cells' lowest transitions. The index is at 633 nm, from ε∞ in a finite field, with that spectrum's dispersion.", "check_against_measurements": {"summary": "Against measurements on dense films and bulk glasses of oxides and oxynitrides, this method's mean error, and its root-mean-square error in a change, were: density 1% low and 5% (45 cases); Young's modulus 18% low and 21% (29 cases); index 1% high and 3% (34 cases); dielectric constant κ 3% low and 37% (76 cases); Tauc gap 13% low and 23% (31 cases, and 1 with no value). Over amorphous materials of all sorts, they were 1% high and 2% for 50 bond lengths, and 1% high and 13% for 53 coordination numbers. No formation energy or thermal conductivity was compared.", "properties": {"density": {"bar": "met", "least_change_taken_as_resolved": "12%"}, "Young's modulus": {"bar": "missed, with an error in a change of 21% (23% among films), against a bar of 11% and 64% for predicting no change", "least_change_taken_as_resolved": "26%"}, "refractive index": {"bar": "missed, with an error in a change of 4.1% among films, against a bar of 3.5% and 19% for predicting no change", "least_change_taken_as_resolved": "7%"}, "dielectric constant κ": {"bar": "missed, with an error in a change of 37% (45% among films), against a bar of 15% and 90% for predicting no change", "least_change_taken_as_resolved": "57%"}, "Tauc gap": {"bar": "missed, with an error in a change of 23%, against a bar of 9% and 39% for predicting no change", "least_change_taken_as_resolved": "26%"}, "mean bond length": {"bar": "missed, with an error in a change of 2.7% among films, against a bar of 2% and 22% for predicting no change", "least_change_taken_as_resolved": "4%"}, "mean coordination number": {"bar": "missed, with an error in a change of 13% (15% among films), against a bar of 10% and 69% for predicting no change", "least_change_taken_as_resolved": "17%"}}}, "atoms_in_the_cell": {"Al": 8, "La": 4, "O": 68, "Ta": 20}, "density_g_per_cm3": 6.897, "youngs_modulus_gpa": 118.844, "mean_coordination": 5.781, "mean_bond_length_angstrom": 2.046, "formation_energy_ev_per_atom": -3.196, "bulk_modulus_gpa": 91.859, "shear_modulus_gpa": 46.266, "failures": [], "structure_from_the_learned_potential": {"cubic_cell_side_angstrom": 10.993, "positions_angstrom": {"Al": [[6.036, 3.056, 5.035], [4.161, 10.444, 9.723], [1.148, 0.542, 10.775], [0.18, 8.408, 1.213], [4.378, 8.125, 4.196], [10.458, 10.573, 4.944], [4.58, 5.553, 5.168], [5.92, 0.603, 7.355]], "La": [[10.472, 5.577, 5.96], [8.798, 6.244, 1.144], [5.43, 2.843, 9.917], [8.554, 8.973, 7.13]], "O": [[9.937, 10.486, 8.205], [5.072, 1.856, 0.982], [8.013, 2.561, 9.645], [10.91, 6.824, 2.28], [10.931, 4.791, 10.946], [2.069, 7.471, 7.428], [10.807, 3.623, 2.261], [7.114, 7.251, 2.607], [6.254, 4.983, 4.734], [1.039, 4.951, 4.106], [1.498, 10.156, 4.623], [10.244, 7.152, 7.862], [9.413, 8.69, 1.277], [7.707, 2.797, 4.281], [5.036, 9.677, 0.084], [2.572, 10.956, 10.08], [6.733, 4.686, 8.585], [5.224, 1.898, 3.927], [8.618, 7.175, 5.495], [4.463, 6.47, 9.299], [4.416, 3.826, 5.581], [4.213, 9.171, 8.445], [6.016, 9.934, 6.56], [3.064, 0.453, 2.448], [1.664, 5.791, 9.33], [8.73, 0.192, 5.343], [2.356, 3.126, 2.576], [5.775, 5.013, 0.026], [10.912, 1.011, 5.963], [4.371, 6.426, 6.713], [2.083, 4.747, 6.711], [4.736, 9.117, 2.866], [2.166, 2.413, 5.203], [3.568, 8.818, 5.628], [6.823, 2.0, 6.423], [0.029, 7.574, 10.652], [8.695, 0.002, 10.958], [0.598, 1.208, 3.201], [4.609, 7.085, 1.298], [10.123, 3.086, 4.74], [10.661, 9.201, 6.041], [3.583, 6.528, 3.978], [8.756, 5.266, 3.566], [8.732, 5.703, 9.694], [6.893, 7.502, 10.919], [1.081, 7.38, 4.921], [8.956, 1.38, 2.297], [10.228, 10.09, 3.273], [4.351, 1.426, 6.799], [7.519, 0.094, 8.238], [2.271, 5.631, 1.68], [6.598, 7.587, 7.996], [3.188, 4.023, 0.061], [10.457, 4.544, 8.226], [9.41, 2.119, 7.685], [1.718, 2.138, 7.874], [8.073, 3.947, 1.365], [0.51, 10.353, 0.985], [5.846, 7.567, 5.035], [1.704, 10.304, 7.427], [7.173, 9.939, 2.09], [1.282, 2.151, 0.429], [8.479, 4.193, 6.588], [5.201, 0.714, 9.042], [3.881, 3.94, 8.318], [1.67, 8.564, 2.354], [4.709, 4.153, 2.527], [10.9, 1.097, 9.614]], "Ta": [[10.785, 6.216, 9.391], [2.992, 5.723, 8.016], [8.906, 10.442, 1.814], [8.871, 0.798, 9.297], [6.289, 6.337, 9.526], [1.605, 8.777, 6.209], [3.197, 2.84, 6.821], [1.515, 6.584, 3.235], [5.785, 8.653, 1.385], [8.774, 2.009, 5.825], [7.422, 6.447, 4.273], [5.053, 8.401, 7.044], [4.134, 2.134, 2.495], [8.927, 3.212, 2.756], [1.484, 10.527, 2.792], [1.316, 3.909, 0.844], [0.954, 2.904, 3.925], [4.229, 5.263, 1.152], [0.529, 0.7, 7.732], [8.622, 4.033, 8.448]]}}, "structure_relaxed_by_dft": {"cubic_cell_side_angstrom": 10.967, "positions_angstrom": {"Al": [[6.034, 3.035, 5.036], [4.162, 10.432, 9.708], [1.148, 0.552, 10.751], [0.173, 8.401, 1.228], [4.378, 8.116, 4.203], [10.456, 10.53, 4.916], [4.583, 5.53, 5.153], [5.904, 0.584, 7.331]], "La": [[10.477, 5.537, 5.966], [8.764, 6.244, 1.143], [5.399, 2.845, 9.885], [8.523, 8.946, 7.071]], "O": [[9.907, 10.46, 8.157], [5.085, 1.859, 0.985], [7.977, 2.539, 9.609], [10.873, 6.813, 2.284], [10.826, 4.817, 10.948], [2.084, 7.451, 7.454], [10.786, 3.613, 2.238], [7.076, 7.249, 2.612], [6.257, 4.953, 4.732], [1.04, 4.935, 4.096], [1.502, 10.124, 4.625], [10.223, 7.141, 7.844], [9.373, 8.675, 1.283], [7.693, 2.771, 4.269], [5.032, 9.693, 0.098], [2.58, 0.002, 10.056], [6.684, 4.638, 8.544], [5.219, 1.884, 3.929], [8.632, 7.142, 5.47], [4.479, 6.431, 9.276], [4.416, 3.808, 5.577], [4.201, 9.142, 8.463], [5.986, 9.89, 6.539], [3.057, 0.492, 2.432], [1.656, 5.763, 9.353], [8.706, 0.151, 5.289], [2.342, 3.134, 2.528], [5.806, 5.018, 0.054], [10.868, 1.017, 5.921], [4.365, 6.394, 6.697], [2.07, 4.74, 6.706], [4.709, 9.108, 2.87], [2.17, 2.41, 5.175], [3.554, 8.782, 5.634], [6.814, 1.975, 6.413], [0.014, 7.578, 10.635], [8.651, 10.954, 10.94], [0.602, 1.205, 3.172], [4.581, 7.097, 1.282], [10.098, 3.085, 4.72], [10.641, 9.168, 6.023], [3.582, 6.515, 3.968], [8.721, 5.233, 3.525], [8.636, 5.721, 9.635], [6.878, 7.514, 10.91], [1.094, 7.347, 4.936], [8.959, 1.373, 2.313], [10.253, 10.046, 3.244], [4.329, 1.4, 6.787], [7.494, 0.059, 8.203], [2.255, 5.628, 1.659], [6.601, 7.557, 7.985], [3.197, 4.033, 0.045], [10.421, 4.535, 8.235], [9.392, 2.11, 7.661], [1.688, 2.15, 7.857], [8.072, 3.923, 1.317], [0.536, 10.316, 0.973], [5.839, 7.536, 5.038], [1.704, 10.295, 7.418], [7.141, 9.937, 2.13], [1.268, 2.178, 0.378], [8.46, 4.179, 6.556], [5.204, 0.714, 9.019], [3.87, 3.919, 8.298], [1.679, 8.525, 2.361], [4.698, 4.17, 2.542], [10.855, 1.073, 9.602]], "Ta": [[10.756, 6.205, 9.384], [2.994, 5.716, 8.026], [8.871, 10.429, 1.827], [8.834, 0.78, 9.274], [6.331, 6.309, 9.511], [1.603, 8.761, 6.217], [3.179, 2.823, 6.805], [1.518, 6.581, 3.23], [5.779, 8.646, 1.39], [8.773, 1.97, 5.791], [7.405, 6.427, 4.268], [5.029, 8.358, 7.057], [4.138, 2.158, 2.492], [8.902, 3.223, 2.741], [1.494, 10.507, 2.785], [1.305, 3.934, 0.809], [0.955, 2.91, 3.894], [4.227, 5.272, 1.144], [0.502, 0.704, 7.71], [8.573, 4.012, 8.419]]}}, "run_times": ["melt and quench on the learned potential PET-MAD-S 1.6 (with VASP's single points, to correct its pressure), 6 runs (100 to 101 atoms): 6,589 to 14,113 s each on 4 vCPUs (AMD EPYC).", "r²SCAN+rVV10 relaxation in VASP, 6 runs (100 to 101 atoms): 938 to 3,198 s each on 16 vCPUs (AMD EPYC).", "r²SCAN response to a field in VASP, 4 runs (100 atoms): 2,029 to 2,848 s each on 16 vCPUs (AMD EPYC, Intel Xeon).", "r²SCAN+rVV10 force constants in VASP, 4 runs (100 atoms): 580 to 1,584 s each on 16 vCPUs (AMD EPYC, Intel Xeon).", "r²SCAN+rVV10 elastic constants in VASP, 6 runs (100 to 101 atoms): 1,029 to 2,709 s each on 16 vCPUs (AMD EPYC).", "HSE06 levels in VASP, 4 runs (100 atoms): 251 to 510 s each on 16 vCPUs (AMD EPYC, Intel Xeon).", "r²SCAN optical spectrum in VASP, 4 runs (100 atoms): 699 to 1,396 s each on 16 vCPUs (AMD EPYC, Intel Xeon)."]}